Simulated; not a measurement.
{"formula": "Cr3PtP4", "space_group": "Pm", "property": "orbital make-up of the electronic states", "method": {"name": "r²SCAN, with Löwdin's projections of the states", "program": "our DFT code", "known_error": "In our tests on 61 crystals, our DFT code and VASP agreed within 0.05 eV on a centre and 1 point on a share nine times in ten, but another choice of orbitals often changes a share by 10 to 60% of itself, and typically moves a centre by 0.1 eV, or by 0.3 for an early metal's d and 0.7 for a metal's p."}, "notes": ["Our DFT code projects the states on free atoms' orbitals, made orthogonal by Löwdin's method, and our own script averages over energy, so counts and shares are approximate.", "A shell's centre is the mean energy of the middle 80% of its filled states, over all its element's atoms, and its marks are the means around their 10% and 90% points. Its count includes its share of the bonds, so a formally empty shell has one too.", "Energies are from the Fermi level, and states are counted down to −12 eV, or −17 for Cr 3d and P 3p. A shell may have gaps between its marks, so its centre is a mean and needn't be a level. Weight in a distant band can pull a mark far out, and the centre too.", "Densities of states are of both spins, and are converged to about 5%, except beside narrow peaks and in dips. Those at the Fermi level are averaged over about 0.1 eV, so beside a steep edge they take in its tail.", "The rest of the states lies in shells that aren't named, such as most elements' outer s, or in no orbital, as between the atoms. Most metals' empty p shells aren't projected on, so their neighbours' counts and shares take in part of that weight.", "These states are calculated without spin–orbit coupling, which would split Pt 5d.", "The remaining notes are on the crystal's structure and ground state.", "r²SCAN puts the magnetic metals Cr, Fe and Co too low in energy beside many of their compounds, so one that has been made can seem unstable, most of all where that element is among its competing phases.", "r²SCAN can give a metal moments that are too large, or that the real one lacks, and can choose the wrong order.", "r²SCAN's large moments on Cr made several metals' volumes over 5% too large in our tests."], "values": {"filled_shells": {"Cr 3d": {"electrons_per_atom": 5.1, "centre_eV": -2.53, "lower_mark_eV": -6.2, "upper_mark_eV": -0.7}, "Pt 5d": {"electrons_per_atom": 8.8, "centre_eV": -4.78, "lower_mark_eV": -7.1, "upper_mark_eV": -2.1}, "P 3p": {"electrons_per_atom": 3.6, "centre_eV": -4.5, "lower_mark_eV": -7.4, "upper_mark_eV": -1.6}}, "states_at_the_fermi_level_per_eV_per_atom": 0.41, "mean_states_per_eV_per_atom_in_ranges_from_the_fermi_level": {"−1.5 to 0 eV": 0.58, "−0.3 to 0 eV": 0.47, "0 to 0.3 eV": 0.45, "0 to 1.5 eV": 0.56}, "shares_at_the_fermi_level_percent": {"Cr 3d": 61, "P 3p": 20, "Pt 5d": 10, "the rest": 9}, "states_at_the_fermi_level_per_eV_per_atom_of_its_element": {"Cr 3d": 0.67, "Pt 5d": 0.32, "P 3p": 0.16}}, "structure": {"cell": {"a": 5.372, "b": 3.475, "c": 5.988, "beta": 90.5}, "sites": [["Cr", "1a", 0, 0, 0], ["Cr", "1a", 0.4998, 0, 0.0855], ["Cr", "1b", 0.519, 0.5, 0.4859], ["Pt", "1b", 0.017, 0.5, 0.5888], ["P", "1a", 0.3225, 0, 0.7172], ["P", "1a", 0.8052, 0, 0.3609], ["P", "1b", 0.2253, 0.5, 0.1975], ["P", "1b", 0.6879, 0.5, 0.8705]], "relaxed_in": "r²SCAN", "starting_structure": "a guess, made by putting other elements into another crystal's structure, and relaxing or resizing it with learned potentials"}, "ground_state": {"method": "r²SCAN", "program": "our DFT code", "energy_above_hull_meV_per_atom": 122, "magnetic_order": "ferrimagnetic"}, "notes_on_the_results": {"notes": ["Within 1.5 eV of the Fermi level the density of states, per eV and atom and averaged over about 0.1 eV, is highest (0.93) at −1.35 eV. Within 1.5 eV of the Fermi level it is lowest (0.30) at −0.60 eV."]}, "run_times": {"this_property": ["Our DFT code, r²SCAN single point with density of states (8 atoms, 420 k-points, 2,508-point k-mesh for the density of states, spin-polarised): 61 s on 16 vCPUs (AMD EPYC)."]}}